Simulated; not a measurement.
{"conductor": "MoSi2 (C11b)", "boundary": "(332)[1-10] symmetric tilt boundary", "disorientation_deg": 22, "series": ["The resistance of grain boundaries in MoSi2 (C11b): symmetric tilt about [1-10]", "The resistance of grain boundaries in MoSi2 (C11b): twins by 180° about the boundary's normal", "The resistance of the (332)[1-10] symmetric tilt boundary in C11b conductors"], "method": "Landauer transmission at zero bias between two semi-infinite perfect crystals, from plane-wave PAW DFT in our DFT code, in r²SCAN, PBEsol and LAK (the meta-GGA of Lebeda, Aschebrock and Kümmel), all on one structure. The junction's potential comes from a slab of 274 atoms, with about 25 Å or more of each crystal, k-points that span 57 Å or more, Fermi–Dirac occupations at 300 K and no search for lower electronic states. Each crystal's potential comes from a bulk run of its own. The plane waves fade out smoothly around 450 eV in r²SCAN, 300 eV in PBEsol and 570 eV in LAK. The conductance per area, G, is averaged over the electrons' energies at 300 K, with the atoms at rest, and is summed over 835 inequivalent k-points in r²SCAN, which the program refined. With G₁ and G₂ the perfect crystals' ballistic conductances, the specific resistance is 1/G − (1/G₁ + 1/G₂)/2, a formula that takes the arriving electrons' directions to be randomised. 1 fΩ m² is 10⁻¹⁵ Ω m². In r²SCAN, PBEsol and LAK we left out the program's second self-consistent run, at 300 K and on refined k-points.", "structure_found_by": "The clean boundary is flat, ordered and at 0 K. 2,987 trials on interatomic potentials, ranked by the learned potential PET-MAD, proposed its forms, at the crystal's own composition. r²SCAN relaxed the best in a periodic bicrystal, whose boundaries are about 12 Å apart, and this is the lowest that ended soundly, or the simplest that ties with it. It was then set between two perfect crystals at r²SCAN's lattice, which were held at the offset of that bicrystal's grains, and r²SCAN relaxed the 18 Å between them again, in a slab with about 7 Å or more of each.", "tests": "On 15 ordered grain boundaries in 11 conductors, 25 Å of each crystal in the slab changed the resistance by at most 0.5%. Relaxing a region about 10 Å thicker around each of those boundaries changed its resistance by at most 2%. As a second code, SIESTA with TBtrans repeated 200 of our smaller ordered boundaries in PBEsol, on the same structures and by the same formula. Of those, 95 had a guest, and 183 were drawn at random. It gave no result on 2 more. Our DFT code's whole resistance differed from SIESTA's by a median 1.3%, and by at most 20%.", "lab_check": "We found no usable measurement of the resistance of a boundary or fault in such a compound. On elemental metals' clean boundaries this method missed its lab check, as in earlier studies, since real polycrystals resisted up to several times as much.", "doubts": ["Some of these results are doubtful; see the notes after them."], "results": {"r²SCAN": {"specific_resistance_fOhm_m2": 16.7, "conductance_per_fOhm_m2": 0.03972, "perfect_crystal's_ballistic_conductance_per_fOhm_m2": 0.118, "percent_of_channels_reflected": 66.4, "program's_estimate_of_the_k_sum's_error_in_the_conductance_percent": 1.0}, "PBEsol": {"specific_resistance_fOhm_m2": 14.6, "conductance_per_fOhm_m2": 0.0446, "perfect_crystal's_ballistic_conductance_per_fOhm_m2": 0.129, "percent_of_channels_reflected": 65.3, "program's_estimate_of_the_k_sum's_error_in_the_conductance_percent": 1.0}, "LAK": {"specific_resistance_fOhm_m2": 19.7, "conductance_per_fOhm_m2": 0.03453, "perfect_crystal's_ballistic_conductance_per_fOhm_m2": 0.107, "percent_of_channels_reflected": 67.9, "program's_estimate_of_the_k_sum's_error_in_the_conductance_percent": 0.9}}, "range_across_methods_as_percent_of_their_mean": 29.5, "resistivity_that_one_such_boundary_across_a_line_every_10_nm_would_add_uOhm_cm": {"r²SCAN": 167, "PBEsol": 146, "LAK": 197}, "copper_calculated_likewise": {"boundary": "Σ5 (210)[001] symmetric tilt boundary", "specific_resistance_fOhm_m2": {"r²SCAN": 0.142, "PBEsol": 0.14, "LAK": 0.146}, "this_boundary's_over_that": {"r²SCAN": 120, "PBEsol": 100, "LAK": 130}}, "the_boundary": {"about": "In r²SCAN, for the clean boundary in the periodic bicrystal. A bond joins unlike atoms within 3.28 Å. An atom is disturbed if its neighbours lie, as a root mean square, over a tenth of the shortest bond from their places in either grain.", "lattice_constants_A": [3.202, 3.202, 7.818], "energy_J_m2": 1.842, "excess_volume_A3_per_A2": 0.21, "repeat's_area_A2": 54.1, "the_boundary's_plane_is": "no mirror or glide plane", "disturbed_atoms_per_nm2": 37.0, "net_bonds_missing_per_nm2": 7.4, "shortest_distances_A": {"bicrystal": {"Mo–Mo": 3.12, "Mo–Si": 2.36, "Si–Si": 2.39}, "bulk": {"Mo–Mo": 3.2, "Mo–Si": 2.6, "Si–Si": 2.58}}}, "its_electrons": {"method": "r²SCAN", "percent_reflected_at_0.15_eV_below_the_Fermi_level_at_it_and_0.15_eV_above": [70, 66, 72], "least_and_most_Bader_charge_e": {"between_the_crystals": {"Si": [-0.12, -0.04], "Mo": [0.11, 0.24]}, "in_the_lower_crystal": {"Si": -0.08, "Mo": 0.15}}}, "structure": {"repeat_in_the_plane_A": [[4.528, 0.0, 0.0], [0.0, 11.9438, 0.0]], "lower_crystal": {"fills_the_heights_below_A": 3.069, "vectors_A": [[-4.528, 0.0, 0.0], [0.0, -11.9438, 0.0], [2.264, -3.8382, 0.741]], "atoms_A": [["Mo", 3.963, 14.715, 4.922], ["Si", 3.963, 12.141, 5.419], ["Si", 3.963, 9.613, 5.907]]}, "atoms_between_A": [["Si", 1.699, 11.713, 3.199], ["Mo", 3.963, 10.45, 3.442], ["Si", 1.7, 9.186, 3.686], ["Si", 3.964, 7.878, 3.936], ["Mo", 1.701, 6.612, 4.173], ["Si", 3.964, 5.347, 4.416], ["Si", 1.699, 4.032, 4.676], ["Mo", 3.963, 2.766, 4.915], ["Si", 1.698, 1.502, 5.165], ["Si", 3.962, 0.197, 5.434], ["Mo", 1.698, 10.877, 5.677], ["Si", 3.963, 9.612, 5.908], ["Si", 1.701, 8.305, 6.167], ["Mo", 3.966, 7.041, 6.391], ["Si", 1.701, 5.773, 6.636], ["Si", 3.964, 4.463, 6.854], ["Mo", 1.699, 3.193, 7.129], ["Si", 3.961, 1.933, 7.398], ["Si", 1.686, 0.632, 7.671], ["Mo", 3.957, 11.3, 7.908], ["Si", 1.694, 10.056, 8.151], ["Si", 3.972, 8.73, 8.408], ["Mo", 1.716, 7.47, 8.616], ["Si", 3.974, 6.178, 8.853], ["Si", 1.701, 4.9, 9.094], ["Mo", 3.963, 3.639, 9.293], ["Si", 1.709, 2.363, 9.666], ["Si", 3.946, 1.022, 9.839], ["Mo", 1.698, 11.753, 10.171], ["Si", 3.899, 10.502, 10.439], ["Si", 1.678, 9.134, 10.531], ["Mo", 3.966, 7.811, 10.79], ["Si", 1.726, 6.56, 11.124], ["Si", 3.983, 5.36, 11.452], ["Mo", 1.704, 4.092, 11.506], ["Si", 3.982, 2.812, 11.524], ["Si", 2.81, 8.784, 12.609], ["Mo", 0.56, 10.064, 12.628], ["Si", 2.809, 11.332, 12.682], ["Si", 0.538, 0.588, 13.009], ["Mo", 2.826, 1.839, 13.344], ["Si", 0.586, 3.162, 13.602], ["Si", 2.893, 4.53, 13.695], ["Mo", 0.566, 5.781, 13.962], ["Si", 2.846, 6.993, 14.294], ["Si", 0.555, 8.335, 14.467], ["Mo", 2.829, 9.611, 14.841], ["Si", 0.563, 10.872, 15.039], ["Si", 2.818, 0.206, 15.28], ["Mo", 0.548, 1.498, 15.517], ["Si", 2.82, 2.758, 15.726], ["Si", 0.57, 4.084, 15.982], ["Mo", 2.835, 5.328, 16.225], ["Si", 0.578, 6.604, 16.462], ["Si", 2.831, 7.905, 16.736], ["Mo", 0.565, 9.165, 17.004], ["Si", 2.828, 10.435, 17.279], ["Si", 0.563, 11.745, 17.497], ["Mo", 2.826, 1.07, 17.742], ["Si", 0.563, 2.333, 17.967], ["Si", 2.829, 3.64, 18.225], ["Mo", 0.566, 4.905, 18.456], ["Si", 2.83, 6.168, 18.699], ["Si", 0.566, 7.474, 18.969], ["Mo", 2.829, 8.738, 19.219], ["Si", 0.565, 10.004, 19.457], ["Si", 2.828, 11.318, 19.717], ["Mo", 0.563, 0.64, 19.96], ["Si", 2.828, 1.906, 20.197], ["Si", 0.564, 3.214, 20.448], ["Mo", 2.829, 4.478, 20.692], ["Si", 0.565, 5.741, 20.934]], "upper_crystal": {"fills_the_heights_above_A": 21.064, "vectors_A": [[4.528, 0.0, 0.0], [0.0, 11.9438, 0.0], [-2.264, 3.8382, 0.741]], "atoms_A": [["Mo", 0.565, -2.771, 16.988], ["Si", 0.565, -0.197, 17.485], ["Si", 0.565, 2.331, 17.974]]}}, "notes_on_the_results": {"doubts": ["In r²SCAN, PBEsol and LAK: a crystal has few channels. "]}, "run_times": ["r²SCAN relaxation between two leads, in our DFT code (128 atoms): 13 s on one H200.", "r²SCAN transmission in our DFT code (274 atoms): 595 s on one H100.", "PBEsol transmission in our DFT code (274 atoms): 404 s on one H100.", "LAK transmission in our DFT code (274 atoms): 709 s on one H100."]}